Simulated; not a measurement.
{"film": "amorphous In–Ga–Sn oxide (In:Ga:Sn = 4:1:1)", "defect": "a proton", "series": "Protons in whole cells of amorphous oxides, from film to film", "method": "Plane-wave PAW DFT in our DFT code, at the one k-point (¼, ¼, ¼) and at the film's own fixed lattice. r²SCAN found the structures, with the middle of a smooth cutoff at 330 eV in the searches and then at 540 eV. HSE06, DD-PBE0 and HISS are single points at those structures, at 510 eV. DD-PBE0 has 1/ε∞ = 0.254 of exact exchange, by the film's calculated ε∞, and HISS is a double range-separated hybrid. An even number of electrons was relaxed without spin, and then tested for a lower magnetic state in r²SCAN, but not in the hybrids. \"HSE06, relaxed\" has each structure converged again in HSE06. The search alone was at the k-point (½, ½, ½). A site is named by the metals about its O in the perfect film. The proton was relaxed from three starts on every O, and from more on the lower ones, with no anneal of the film. The hydride was relaxed in holes throughout the cell, and again about the lowest. A minimum or a hop wasn't kept if its atoms that move over 0.5 Å are 20 or more, and form a chain across the cell, and so join their own images. A glass can relax for good when it's disturbed. So at low or limiting minima the defect was undone and the film relaxed, and any gain of over 0.05 eV was added back there, and at each minimum that is nearer to that film than to the first. That test can miss a gain, so a low site may still owe some of its depth to one. It can also find a gain that a form hadn't taken, which puts that form too high. At −1, H was also searched throughout the cell as a hydroxyl beside two electrons that metals trap, mostly by drawing two metals together as the O between them made way, or by making room for a lone pair on any Sn, Sb or Ge. That search was at (¼, ¼, ¼), and passed over any form whose undoing left the glass itself lower. Each such form has its own correction for images. It had no hops, so how fast it arises is unknown. Hops between those minima were then tried in rounds, the likeliest to carry the flow first, by nudged elastic bands or from guessed saddles, and each saddle was converged and relaxed down both sides. It gets the lesser of their gains, and lies no lower than either. A converged elastic band also joins its own ends, at its top, and a low one that failed to was run longer, with twice the images. A band can step over a narrow saddle or a gain, or pass through a minimum or a hop that spans the cell, and so may join its ends too low. The search paired only minima whose O lie within 3.5 Å in the perfect film, and tried at most two hops between two O. But the film can shift two O together, so a last stage also allowed pairs whose O lie further apart, and any hop that was guessed to be low. It tried those that were likely to lower the way across, in up to six rounds. The long-range barrier is the top of the lowest way that was found from a site to its own periodic image, over the cell's lowest site, without the zero-point energy. The diffusivity D is that of one defect in equilibrium on the whole periodic network, as the mean of three axes. The search aims at the lowest way in any direction, so D is often that of one channel, which repeats from cell to cell. Rates are from harmonic transition-state theory with quantum modes and no thermal expansion, times Skodje and Truhlar's tunnelling factor for a parabolic barrier. A prefactor is one saddle's rate divided by exp(−barrier/kT), so it includes the zero-point energy, which the barrier leaves out. Every method's rate has r²SCAN's prefactor, in which any other mode within 15 cm⁻¹ of zero counts as 15. The modes are the whole cell's, at the search's settings. A site's share of the time includes its vibrations' free energy, and a rate from the lowest site counts only for that site's share. Only the sites and saddles that matter most were converged at 540 eV, and have their own hybrids and modes. The rest keep the search's energies, moved as those moved on average, though a hybrid can reorder them by a few tenths of an eV. A step's free energy is never taken as lower than that of either end. Where unconverged minima more than halved D in that way, the weightiest were converged too. A missed hop would make D too low, and a missed deeper site too high. A real film also has rarer and deeper sites than one cell, and other defects that trap, so fewer defects should move more slowly there. A formation energy has the Fermi level at the same method's conduction edge, with the atoms at rest, counts O from ½O₂ and H from ½H₂, and has Kumagai and Oba's correction for a charge's images, as the mean over the cell's converged structures at that charge. The level is the Fermi level at which the lowest forms that were found at the two charges tie, wherever they lie in the cell. It's counted from that edge, so one in the gap is negative. D at the edge is for the Fermi level at the conduction edge, if the proton freely becomes the cell's lowest hydride or, where that was searched, its lowest hydroxyl beside two trapped electrons, which are assumed not to move. It counts H's own three modes in each. A hydride can in fact hop, which may raise it by several decades where the (+1/−1) level is in the gap, while a lower form at −1 would lower it. A metal counts as bonded to O and to H within 2.65 and 2.45 Å for In, 2.35 and 2.2 Å for Ga and 2.6 and 2.35 Å for Sn. A bond to O is broken or made if it passes that by 0.15 Å on both sides.", "film's_making": "The film is modelled by 6 cubic and periodic cells of 155 atoms, with no surface and no hydrogen of their own. They're fully oxidised (In at +3, Ga at +3, Sn at +4), so no cation dopes them, and they have no carriers. A learned potential cooled each from a melt, at 30 K/ps from 1,900 to 700 K, at no pressure. Its cations began mixed at random, and cells so small can't show whether they would separate. r²SCAN relaxed the cells to zero pressure, though a cube keeps a shear stress, mostly of 1 to 2 GPa, and aged them: it put a vacancy (neutral, and +2) or a proton at each O, or a hydride beside each metal atom, relaxed, undid that and relaxed again, and kept forms that were over 0.04 eV lower with no O–O or metal–metal bond. A wider search can still find lower ones. A sputtered or ALD film isn't made so, and its structure may differ.", "known_errors": "The following tests are of the same methods in amorphous In–Ga–Zn oxides, and not in this film. In six cells of different compositions, r²SCAN's search went on with more starts at every O and about 70% more hops, but within its limits on which minima it pairs. That moved the barrier by at most 0.04 eV (3%), and D at 300 °C by at most 0.4 of a decade. An anneal by a learned potential, of 32 ps at up to 900 K, then led to a deeper site in two, by 0.12 and 0.18 eV (9 and 15% of the barrier, and about a decade in D), or in all six, by up to 0.5, if changes that span the cell count. In 14 cells the lowest site and the two weightiest saddles were converged again in a cell eight times as large, in r²SCAN at the lower cutoff and with no new search. The heights of 27 saddles moved by 0.12 eV (root mean square; 9% of the mean barrier), and by up to 0.3, while 1 didn't converge. None of those cells was of lowered density. Some of a site's depth in a hybrid may be a gain of the film's that r²SCAN lacks. The remaining tests were of single hops in such films. At the full cutoff and with opposite finite differences, 12 hops' r²SCAN prefactors moved by 0.08 of a decade (root mean square; 20%), but the harmonic approximation itself wasn't tested. At the same structures, 31 r²SCAN barriers differed in VASP by 0.05 eV (root mean square; 6%). Against the RPA at the same structures, 36 barriers of defects with H were on average 12% lower in r²SCAN, and 7 to 8% in HSE06 and DD-PBE0, while HISS's scattered by 12%. For 24 of bare vacancies, the root mean square difference was 5% in HSE06 and DD-PBE0, 10% in r²SCAN and 14% in HISS.", "lab_check": "Nothing that this method gives for defects in this film has been checked against measurements. Against six measured amorphous oxides with Sn or Mg, HSE06's gaps were on average 31% too narrow, and HISS's and DD-PBE0's 12 and 15% off (root mean squares). What follows is of the same method in oxides of In, Ga and Zn alone. For H⁺ in crystalline In₂O₃, HSE06's diffusivity at 450 °C was 6 times the measured one, within our bar of 30 times, but its activation energy was 44% (0.21 eV) too high, which misses our bar of 25%. In amorphous InGaZnO₄, HSE06's diffusivity (a geometric mean of eight cells) was off from four measured ones by a factor of 12 (from the logarithms' root mean square), within the bar of 30, being about 12 times too low at 100 °C and 19 times too high at 400. Its activation energy was 54% (0.44 eV) over the slope through those four, which misses the bar of 25%, and the other methods' were 46 to 68% over. The search was widened after the first comparison, in which HSE06 had a factor of 14 and 61%. The four are from one study, by way of a later paper's figure, of films rich in H whose ratio we took to be 1:1:1, and don't lie on one line: deuterium's slope up to 200 °C is 0.89 eV, and H's from 300 °C is 1.29. In crystalline ZnO, where we set no bar as measured slopes disagree, HSE06's diffusivity at 300 °C was about 85 times two measured ones, which traps may lower. Models of films' anneals and transistors' drift that were built on like calculations have missed their tests against measurements.", "cell": {"name": "cell 6", "atoms": "In40 Ga10 Sn10 O95", "side_Å": 12.57, "film's_density_g/cm³": 6.61, "defects_per_cm³": "5e+20"}, "search": "426 relaxations and 360 tried hops gave 260 minima and 271 saddles that were kept. Of those, 4 sites and 11 tops were converged at 540 eV and kept, which in r²SCAN at 300 °C have 99% of the defect's time and 66% of the resistance. The main ones are given.", "lowest_sites": [{"site": "O 94 (In2GaSn)", "hydrogen": [{"nearest_O_Å": 1.02, "next_O_Å": 1.53, "between_those_O_Å": 2.55, "nearest_O's_metals": "Ga at 1.92 Å (5 O), Sn at 2.37 Å (6 O), In at 2.43 Å (6 O)", "Bader_charge_e": 0.64}], "film's_change": {"furthest_move": "O by 0.37 Å"}, "over_the_lowest_eV": {"r²SCAN": 0.0, "HSE06": 0.0, "DD-PBE0": 0.0, "HISS": 0.01, "HSE06, relaxed": 0.0}, "share_of_the_defect's_time_in_r²SCAN": {"100 °C": "57%", "400 °C": "34%"}}, {"site": "O 94 (In2GaSn)", "hydrogen": [{"nearest_O_Å": 1.041, "next_O_Å": 1.43, "between_those_O_Å": 2.47, "nearest_O's_metals": "Ga at 1.89 Å (5 O), In at 2.35 Å (6 O), Sn at 2.45 Å (5 O)", "Bader_charge_e": 0.64}], "film's_change": {"furthest_move": "O by 1.09 Å", "move_over_0.5_Å": "9 O, 3 In and 2 Sn", "bonds_broken": "5 In–O and 2 Sn–O", "bonds_made": "3 In–O and 2 Sn–O"}, "over_the_lowest_eV": {"r²SCAN": 0.06, "HSE06": 0.03, "DD-PBE0": 0.03, "HISS": 0.01}, "share_of_the_defect's_time_in_r²SCAN": {"100 °C": "40%", "400 °C": "52%"}, "notes": ["Converging it again in HSE06 moved an atom by 0.8 Å, to another structure, so that has no value."]}, {"site": "O 111 (In2Sn)", "hydrogen": [{"nearest_O_Å": 0.991, "next_O_Å": 1.79, "between_those_O_Å": 2.7, "nearest_O's_metals": "Sn at 2.09 Å (6 O), In at 2.24 Å (6 O)", "Bader_charge_e": 0.62}], "film's_change": {"furthest_move": "O by 1.06 Å", "move_over_0.5_Å": "2 O", "bonds_broken": "1 In–O and 1 Ga–O", "bonds_made": "1 In–O"}, "over_the_lowest_eV": {"r²SCAN": 0.1, "HSE06": 0.07, "DD-PBE0": 0.07, "HISS": 0.0, "HSE06, relaxed": 0.06}, "share_of_the_defect's_time_in_r²SCAN": {"100 °C": "2%", "400 °C": "8%"}}], "lowest_way_across_in_r²SCAN": {"steps": 19, "sites": "O 76 (In2Sn), O 145 (Sn2), O 111 (In2Sn), O 94 (In2GaSn), O 129 (InSn2), O 95 (In2Sn), O 142 (Ga3), O 73 (In2Sn), O 109 (In2Ga), O 76 (In2Sn)"}, "limiting_steps": [{"step": "the film rearranges about the defect", "top": "a saddle", "sites": ["In2Sn"], "H_moves_Å": 1.14, "film's_change": {"furthest_move": "In by 1.49 Å", "move_over_0.5_Å": "1 In", "bonds_broken": "2 In–O", "bonds_made": "1 In–O"}, "hydrogen": [{"nearest_O_Å": 0.971, "next_O_Å": 2.46, "between_those_O_Å": 2.81, "nearest_O's_metals": "In at 2.15 Å (5 O), Sn at 2.18 Å (6 O), In at 2.45 Å (6 O)", "Bader_charge_e": 0.58}], "atoms_within_3.5_Å_of_the_moving_H_xyz": "H 0.00 0.00 0.00; O -0.86 -0.31 -0.33; O -0.70 1.80 1.51; O 1.66 -1.12 -1.59; Sn -0.26 -1.71 -1.89; O 1.28 -2.00 1.00; In -1.86 1.43 -1.11; In -1.71 0.01 1.95; O 0.62 2.12 -1.51; In 2.34 0.87 -1.02; O 2.17 0.82 1.38; O 0.27 -0.30 3.05; Ga 1.90 -0.88 2.27; O -0.20 -0.10 -3.16; O -1.91 -1.95 2.02; In 0.93 1.82 2.84", "imaginary_wavenumber_cm⁻¹": 58, "over_the_lowest_site_eV": {"r²SCAN": 1.44, "HSE06": 1.56, "DD-PBE0": 1.57, "HISS": 1.75, "HSE06, relaxed": 1.56}, "prefactor_from_r²SCAN's_lowest_site_THz": {"100 °C": 76.0, "200 °C": 73.0, "300 °C": 73.0, "400 °C": 75.0}, "share_of_the_network's_resistance_in_r²SCAN": {"100 °C": "75%", "400 °C": "32%"}, "sets_the_barrier_in": ["r²SCAN"]}, {"step": "the proton turns on its O", "top": "a saddle", "sites": ["In2Sn"], "H_moves_Å": 2.23, "film's_change": {"furthest_move": "O by 0.84 Å", "move_over_0.5_Å": "2 O and 1 In", "bonds_broken": "1 In–O", "bonds_made": "2 In–O"}, "hydrogen": [{"nearest_O_Å": 0.973, "next_O_Å": 1.93, "between_those_O_Å": 2.54, "nearest_O's_metals": "Sn at 2.11 Å (6 O), In at 2.12 Å (6 O)", "Bader_charge_e": 0.58}], "atoms_within_3.5_Å_of_the_moving_H_xyz": "H 0.00 0.00 0.00; O 0.94 0.25 -0.04; O -0.80 -0.30 1.74; Sn 0.87 1.01 1.92; In 0.98 0.85 -2.07; O -1.87 1.63 -0.26; In -0.38 -2.39 0.85; O 0.32 -2.42 -1.15; O -0.89 -0.19 -2.59; Ga -2.17 0.95 1.45; O -2.17 -1.85 -0.11; O -0.49 2.49 1.82; O 0.40 2.91 -1.22; Sn -1.57 -2.09 -2.04; O 1.63 -0.47 3.02", "imaginary_wavenumber_cm⁻¹": 63, "over_the_lowest_site_eV": {"r²SCAN": 1.31, "HSE06": 1.39, "DD-PBE0": 1.4, "HISS": 1.49, "HSE06, relaxed": 1.39}, "prefactor_from_r²SCAN's_lowest_site_THz": {"100 °C": 29.0, "200 °C": 31.0, "300 °C": 34.0, "400 °C": 36.0}, "share_of_the_network's_resistance_in_r²SCAN": {"100 °C": "4%", "400 °C": "11%"}}, {"step": "the proton moves to another O", "top": "a saddle", "sites": ["In3Sn", "In3Ga"], "H_moves_Å": 1.79, "film's_change": {"furthest_move": "Ga by 0.73 Å", "move_over_0.5_Å": "1 Ga and 1 In", "bonds_broken": "1 In–O", "bonds_made": "1 In–O and 1 Ga–O"}, "hydrogen": [{"nearest_O_Å": 1.101, "next_O_Å": 1.42, "between_those_O_Å": 2.49, "nearest_O's_metals": "Ga at 1.96 Å (4 O), In at 2.17 Å (6 O), In at 2.25 Å (6 O)", "Bader_charge_e": 0.62}], "atoms_within_3.5_Å_of_the_moving_H_xyz": "H 0.00 0.00 0.00; O 0.58 0.84 0.42; O -0.38 -1.14 -0.76; Ga 1.29 1.20 -1.37; In 2.20 -0.36 1.23; O -1.14 -1.29 1.92; O 2.46 -0.23 -1.11; O 1.50 -2.29 0.62; Sn -0.48 -2.70 0.61; In -2.58 0.07 1.15; O 0.00 1.06 -2.64; In 1.35 -1.98 -1.82; O -2.91 0.26 -0.87; In -0.08 2.95 0.83; O -1.81 2.00 1.61; In -2.30 -1.46 -1.82; O -1.20 2.98 -0.86", "imaginary_wavenumber_cm⁻¹": 344, "over_the_lowest_site_eV": {"r²SCAN": 1.65, "HSE06": 1.77, "DD-PBE0": 1.78, "HISS": 1.96, "HSE06, relaxed": 1.76}, "prefactor_from_r²SCAN's_lowest_site_THz": {"100 °C": 9100.0, "200 °C": 4900.0, "300 °C": 3400.0, "400 °C": 2700.0}, "share_of_the_network's_resistance_in_r²SCAN": {"100 °C": "5%", "400 °C": "5%"}}, {"step": "the proton turns on its O", "top": "a saddle", "sites": ["In4"], "H_moves_Å": 2.22, "film's_change": {"furthest_move": "O by 0.36 Å"}, "hydrogen": [{"nearest_O_Å": 0.961, "next_O_Å": 2.27, "between_those_O_Å": 2.91, "nearest_O's_metals": "In at 2.13 Å (5 O), In at 2.19 Å (6 O)", "Bader_charge_e": 0.53}], "atoms_within_3.5_Å_of_the_moving_H_xyz": "H 0.00 0.00 0.00; O -0.65 0.63 -0.32; In 2.15 0.36 0.61; O 0.76 -0.01 2.14; In -2.34 -0.70 0.11; O 2.00 0.64 -1.50; O -1.07 -1.95 1.36; O 0.01 -1.03 -2.43; In -0.46 2.71 0.08; In 0.38 0.88 -2.93; O 1.73 2.54 0.41; O 1.48 -2.71 -0.73; Sn -0.32 -3.32 -0.01; O -1.92 -2.59 -0.96; O -2.86 -0.17 -1.86", "imaginary_wavenumber_cm⁻¹": 567, "over_the_lowest_site_eV": {"r²SCAN": 1.53, "HSE06": 1.54, "DD-PBE0": 1.54, "HISS": 1.57, "HSE06, relaxed": 1.54}, "prefactor_from_r²SCAN's_lowest_site_THz": {"100 °C": 19.0, "200 °C": 20.0, "300 °C": 22.0, "400 °C": 23.0}, "share_of_the_network's_resistance_in_r²SCAN": {"100 °C": "1%", "400 °C": "2%"}, "sets_the_barrier_in": ["HSE06", "DD-PBE0", "HISS", "HSE06, relaxed"]}], "long-range_barrier_eV": {"r²SCAN": 1.44, "HSE06": 1.54, "DD-PBE0": 1.54, "HISS": 1.57, "HSE06, relaxed": 1.54}, "its_range_across_methods": {"eV": 0.13, "percent_of_their_mean": 9}, "that_barrier_plus_the_lowest_site's_formation_energy_eV": {"r²SCAN": -0.31, "HSE06": -0.15, "DD-PBE0": 0.17, "HISS": 0.16, "HSE06, relaxed": -0.11}, "level_(+1/−1)_between_the_lowest_forms,_with_H⁻_alone_at_−1,_from_the_conduction_edge_eV": {"r²SCAN": 1.48, "HSE06": 1.42, "DD-PBE0": 1.1, "HISS": 1.07, "HSE06, relaxed": 1.38}, "that_level_with_the_lower_of_H⁻_and_a_hydroxyl_beside_two_trapped_electrons_eV": {"r²SCAN": 1.0, "HSE06": 0.8, "DD-PBE0": 0.49, "HISS": 0.43, "HSE06, relaxed": 0.76}, "methods_agree_on_that_one's_sign": true, "note_on_it": "In r²SCAN it rests on a shallow trap, whose electrons the band may take in a larger cell.", "diffusivity": {"100 °C": {"log10_of_D_in_cm²/s": {"r²SCAN": -20.0, "HSE06": -21.6, "DD-PBE0": -21.6, "HISS": -22.8, "HSE06, relaxed": -21.5}, "range_in_decades": 2.8, "log10_of_D_at_the_edge": "the same", "proton's_over_deuteron's_in_r²SCAN": 0.9}, "200 °C": {"log10_of_D_in_cm²/s": {"r²SCAN": -16.0, "HSE06": -17.1, "DD-PBE0": -17.2, "HISS": -18.3, "HSE06, relaxed": -17.1}, "range_in_decades": 2.2, "log10_of_D_at_the_edge": "the same", "proton's_over_deuteron's_in_r²SCAN": 1.0}, "300 °C": {"log10_of_D_in_cm²/s": {"r²SCAN": -13.4, "HSE06": -14.3, "DD-PBE0": -14.3, "HISS": -15.3, "HSE06, relaxed": -14.3}, "range_in_decades": 1.8, "log10_of_D_at_the_edge": "the same", "proton's_over_deuteron's_in_r²SCAN": 1.0}, "400 °C": {"log10_of_D_in_cm²/s": {"r²SCAN": -11.6, "HSE06": -12.3, "DD-PBE0": -12.3, "HISS": -13.1, "HSE06, relaxed": -12.3}, "range_in_decades": 1.5, "log10_of_D_at_the_edge": "the same", "proton's_over_deuteron's_in_r²SCAN": 1.0}}, "Arrhenius_fit_of_D": {"activation_energy_eV": {"r²SCAN": 1.4, "HSE06": 1.54, "DD-PBE0": 1.55, "HISS": 1.6, "HSE06, relaxed": 1.54}, "log10_of_D0_in_cm²/s": {"r²SCAN": -1.1, "HSE06": -0.7, "DD-PBE0": -0.7, "HISS": -1.2, "HSE06, relaxed": -0.7}}, "notes": ["The defect was undone at 44 minima of charge +1, and the film gained under 0.05 eV at each.", "At 1 of the converged sites and tops the run in relaxed HSE06 failed or moved away, so the HSE06 single point stands in, plus the others' mean change on relaxing."], "run_times": ["rough r²SCAN relaxations of a search, in our DFT code, 50 runs (155 atoms): 31 to 372 s each on 4 vCPUs (AMD EPYC, Intel Xeon).", "rough r²SCAN searches for saddles, from guesses or nudged elastic bands, with their descents, in our DFT code, 354 runs (156 atoms): 90 to 4,310 s each on 4 vCPUs (AMD EPYC, Intel Xeon).", "rough r²SCAN nudged elastic bands with twice the images, and their saddles and descents, in our DFT code (156 atoms): 358 s on 8 vCPUs (AMD EPYC).", "r²SCAN relaxation and single point, in our DFT code, 6 runs (156 atoms): 157 to 434 s each on 8 vCPUs (AMD EPYC, Intel Xeon).", "single points in HSE06, DD-PBE0, HISS, with the search for lower states, in our DFT code, 15 runs (156 atoms): 37 to 86 s each on one H100.", "HSE06 relaxation and single point, in our DFT code, 6 runs (156 atoms): 22 to 33 s each on one H100.", "the whole cell's rough r²SCAN force constants, by finite differences, in our DFT code, 13 runs (156 atoms): 110 to 192 s each on one H100.", "r²SCAN saddle search and single point, in our DFT code, 9 runs (156 atoms): 168 to 716 s each on 8 vCPUs (AMD EPYC, Intel Xeon).", "HSE06 saddle search and single point, in our DFT code, 9 runs (156 atoms): 27 to 51 s each on one H100.", "the molecule H₂ in each method, in our DFT code (2 atoms): 42 s on one H200."]}